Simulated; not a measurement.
{"formula": "GeTe", "space_group": "Pnma", "property": "effective masses", "method": {"name": "r²SCAN+rVV10 without spin–orbit coupling or phonons, as the bare bands' conductivity masses, averaged over each edge's carriers at 300 K", "program": "The DFT code and BoltzTraP2 26.3.1", "known_error": "In our tests against HSE06 with spin–orbit coupling, r²SCAN's mean masses were 8% off for the electrons of 12 semiconductors and 13% off for the holes of nine, which were mostly too light."}, "notes": ["The layers lie in the bc plane.", "A carrier's mass is the harmonic mean over directions.", "The distance to the next band is the least at one k-point, among the states within 0.1 eV of the edge.", "Spin–orbit coupling on its heavy atoms can change the masses markedly.", "Coordinates of k are in the reciprocal axes of the conventional cell."], "caution": "The crystal's structure or ground state is in some doubt; see the notes after the results.", "structure": {"cell": {"a": 11.819, "b": 4.141, "c": 4.633}, "sites": [["Ge", "4c", 0.13, 0.25, 0.0944], ["Te", "4c", 0.358, 0.25, 0.9926]], "relaxed_in": "r²SCAN+rVV10", "starting_structure": "a calculated one from the Materials Project"}, "values": {"electron_mass_mₑ": 0.25, "electron_masses_by_direction_mₑ": {"along a": 0.093, "along b": 1.2, "along c": 1.6}, "electron_mass_within_layers_mₑ": 1.4, "electron_density_of_states_mass_mₑ": 0.79, "effective_density_of_conduction_states_at_300_K_per_cm3": 1.8e+19, "conduction_bottom_at": "near k = (0, 0, 0.12)", "distance_to_the_next_conduction_band_eV": 1.21, "hole_mass_mₑ": 0.25, "hole_masses_by_direction_mₑ": {"along c": 0.16, "along b": 0.21, "along a": 1.1}, "hole_mass_within_layers_mₑ": 0.18, "hole_density_of_states_mass_mₑ": 0.49, "effective_density_of_valence_states_at_300_K_per_cm3": 8.7e+18, "valence_top_at": "near k = (0, 0, 0.38)", "distance_to_the_next_valence_band_eV": 0.24}, "measured": ["Measured on GeTe (R3m): hole mass 0.3 m_e (2e+20 carriers per cm³, density-of-states)."], "ground_state": {"method": "r²SCAN+rVV10", "program": "dft", "energy_above_hull_meV_per_atom": 57, "magnetic_order": "none"}, "notes_on_the_results": {"notes": ["The remaining notes are on the crystal's structure and ground state.", "Started from a learned potential's guess instead, DFT relaxes the crystal into another form, with space group Pnma and 26.71 Å³ per atom, which is 15 meV per atom lower.", "The crystal lies 57 meV per atom above another structure of this formula, one from Alexandria in space group R-3m.", "Another structure of this formula, one from the Materials Project in space group R3m, lies 32 meV per atom below the crystal.", "In r²SCAN+rVV10, a gap as narrow as this crystal's is often half the real one, or less."]}, "run_times": {"this_property": ["r²SCAN+rVV10 single point with band energies, 2 runs (8 atoms, 100 k-points): 8 s (bands at 2 k-points) and 15 s (bands at 54 k-points) on 4 vCPUs (AMD EPYC).", "r²SCAN+rVV10 single point with band energies, 5 runs (8 atoms, 100 k-points): from 8 s (bands at 214 k-points) to 11 s (bands at 320 k-points) on 16 vCPUs (AMD EPYC), summing to 48 s.", "BoltzTraP2, band interpolation and Boltzmann transport (8 atoms, 3 bands, 738 irreducible k-points): 24 s on 4 vCPUs (AMD EPYC).", "Together these used 16 vCPU-minutes."]}}